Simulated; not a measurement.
{"formula": "Mg(SH)I", "space_group": "P6_3mc", "property": "Bader charges", "method": {"name": "r²SCAN+rVV10, with Bader's analysis of the density", "program": "our DFT code", "known_error": "In our tests on over 100 crystals, our DFT code's and VASP's mean charges of an element differed by 0.01 e in the median, and by about 0.3 e at most, in perchlorates, where our DFT code's match a calculation with all the electrons."}, "notes": ["A Bader charge is not an oxidation state: in a salt it's usually smaller, and in an alloy it also counts how the atoms share the space.", "Our own script averages the atoms' charges, and gives any maximum of the density on a bond between two like atoms of a non-metal or metalloid to those atoms.", "The values leave out spin–orbit coupling.", "The remaining notes are on the crystal's structure and ground state.", "The gap in r²SCAN+rVV10 is typically 20 to 30% too narrow, by our tests.", "With spin–orbit coupling a gap in r²SCAN+rVV10 is usually too narrow, so it needn't be nearer the real one than the gap without."], "structure": {"cell": {"a": 4.053, "c": 12.774}, "sites": [["Mg", "2b", "1/3", "2/3", 0], ["H", "2a", 0, 0, 0.1879], ["S", "2a", 0, 0, 0.0825], ["I", "2b", "1/3", "2/3", 0.3551]], "relaxed_in": "r²SCAN+rVV10", "starting_structure": "a calculated one, made by putting other elements into a structure from the Materials Project or the Crystallography Open Database and relaxing it with the learned potential PET-OMat"}, "values": {"mean_charges_e": {"Mg": 1.69, "H": 0.03, "S": -0.92, "I": -0.81}, "mean_basin_volumes_Å3": {"Mg": 6.2, "H": 6.4, "S": 32.4, "I": 45.5}}, "ground_state": {"method": "r²SCAN+rVV10", "program": "our DFT code", "energy_above_hull_meV_per_atom": 20, "magnetic_order": "none"}, "run_times": {"this_property": ["Our DFT code, r²SCAN+rVV10 single point with Bader charges (8 atoms, 243 k-points): 13 s on 4 vCPUs (Intel Xeon)."]}}